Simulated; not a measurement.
{"material": "amorphous SiO₂/largely crystalline HfO₂ with an oxide layer of 50% Ge and 50% Ra", "family": "dipole layers between amorphous silica and largely crystalline hafnia", "design": {"dopant": "Ra", "codopant": "Ge", "share": 50}, "added_cations_1e14_per_cm2": {"Ge": 3.63, "Ra": 3.63}, "method": "Learned potentials made this structure. NEP89 quenched the two films, and PET-MAD relaxed them, and then, with every mass set to 25 u, melted the middle of the stack at 5000 K, held it at 3200 K for 4.5 ps, cooled it to 1400 K in 9 ps and then to 100 K, and relaxed it. r²SCAN at 500 eV (PAW, Γ point, dipole correction) then relaxed it for up to 12 steps, towards 0.12 eV/Å. Atoms tagged 0 stayed where the potentials put them, and those tagged 2 moved as one body. The undoped stacks' and crystalline oxides' values were calculated beforehand in the DFT code, with the same PAW files. A threshold shift is the vacuum step of a blank, which is the same stack with a layer of HfO₂, less this stack's.", "check_against_measurements": "This method missed its check: for six elements, differences between mean shifts were 0.32 V off, where 0.25 was allowed and predicting no change gives 0.44. That supports a large change's direction, and not its size. The other quantities are unchecked. No measured shift was compared for Ge. No measured shift was compared for Ra.", "limits": "There is no silicon channel, gate metal or fixed charge, and the layer was put at the interface by hand. The potentials have no explicit long-range electrostatics. PET-MAD's energies favour large dipoles more than r²SCAN's do, so it probably exaggerates differences between layers. The slab's free faces can set its gap. The melt's height is fixed by an assumed volume for each oxide, which the added thickness mostly repeats.", "note": "This is one small glass. Its step scatters from glass to glass by 0.6 to 1.2 V, depending on the layer, so only the mean of many is a prediction. A state's shares are as the DFT code divides it among the atoms, and another division would give other shares.", "zero_of_the_shifts": "The blank only adds HfO₂ to HfO₂, which should shift nothing, yet its vacuum step lies 0.26 ± 0.05 V from that of the stack with no layer, for an unknown cause. So the zero of these shifts is unsure by about that much, and those from the blank were mostly more negative than the measured ones.", "threshold_shift_of_all_cells_V": {"mean": -0.895, "standard_error": 0.082, "cells": 118, "mean_from_the_stack_with_no_layer": -0.644}, "r2SCAN": {"vacuum_step_hafnia_less_silica_eV": -0.467, "slab_gap_eV": 3.237, "highest_filled_state_shares": {"O": 0.95, "Si": 0.0, "Hf": 0.05, "Ge": 0.0, "Ra": 0.0}, "lowest_empty_state_shares": {"O": 0.58, "Si": 0.01, "Hf": 0.03, "Ge": 0.36, "Ra": 0.03}, "threshold_shift_V": -1.456, "largest_force_left_eV_per_angstrom": 0.113, "dopants": {"Ge": {"effective_coordination_number": 3.92, "oxygen_bond_angstrom": 1.763, "share_of_its_oxygens_on_Si": 0.07, "share_of_its_oxygens_on_Hf": 0.8}, "Ra": {"effective_coordination_number": 7.61, "oxygen_bond_angstrom": 2.857, "share_of_its_oxygens_on_Si": 0.07, "share_of_its_oxygens_on_Hf": 0.9}}, "Si_O_Si_bridges": 46, "oxygens_on_one_Si": 4, "O_O_bonds": 0}, "structure_from_the_learned_potentials": {"cell_angstrom": [10.5, 10.5, 30.0], "elements": "O O O O O Si O Si O O O O Si O Si O Si O Si O O O O Si O Si Si Si O Si O O O Si O Si Si O Si Si O O Si O O Si O Si O O O O O O O Si Si O O O O Si O O O O O O Si O O Si O O O O Hf O Hf Hf Hf Hf O O O O O O O Hf O O O O O O Hf O Hf Hf O O O O O O Hf O O O O Hf O Hf O O O Hf O Hf O O O O Hf O O O O O Hf Hf Hf O O Hf Hf O O Hf O Hf Hf Hf O O O Ge O O Ge Ge Ra Ra O O O O O O Ra Ra O Ge", "tags": "11101000101010011001111111101001000111111101001000110011101000000100001011211122222121222121112122121111212211212121222222112212221211111211211211111111111111111111", "positions_angstrom": [[4.312, 1.607, 10.861], [2.506, 7.725, 10.132], [7.877, 5.65, 12.313], [7.817, 4.798, 8.227], [9.954, 4.021, 12.451], [1.522, 1.25, 6.476], [5.402, 3.393, 7.97], [4.64, 0.647, 6.607], [7.094, 7.846, 19.582], [2.52, 8.545, 5.656], [3.873, 4.553, 9.993], [1.077, 5.396, 6.957], [4.5, 0.415, 9.73], [9.558, 6.74, 8.188], [8.636, 4.002, 7.071], [9.525, 0.914, 9.598], [2.828, 7.668, 11.715], [3.071, 0.876, 6.362], [10.462, 2.067, 8.83], [4.153, 8.477, 12.138], [1.67, 8.366, 12.587], [7.522, 6.737, 9.929], [3.872, 1.679, 13.696], [9.429, 5.432, 11.877], [10.271, 1.39, 12.061], [0.052, 8.359, 12.551], [5.582, 9.162, 11.876], [1.106, 8.886, 6.373], [6.774, 8.073, 12.044], [4.436, 5.568, 5.975], [0.708, 10.421, 5.913], [0.544, 2.935, 10.102], [4.964, 9.688, 5.974], [10.241, 6.297, 6.769], [1.336, 2.779, 5.871], [7.023, 0.859, 13.029], [4.12, 5.095, 11.478], [7.669, 1.075, 14.469], [4.633, 2.26, 12.356], [9.436, 0.347, 11.139], [2.966, 6.082, 12.052], [9.577, 5.217, 10.288], [2.011, 4.146, 6.503], [10.014, 9.328, 11.348], [1.316, 8.785, 8.0], [4.153, 4.334, 8.455], [1.731, 2.959, 12.534], [5.995, 3.208, 6.446], [0.04, 7.7, 5.991], [4.352, 5.691, 7.596], [10.167, 6.78, 12.37], [7.957, 0.381, 11.786], [7.597, 3.036, 6.34], [9.241, 5.176, 6.101], [3.039, 10.204, 9.59], [0.374, 2.852, 11.709], [6.904, 6.598, 11.411], [9.753, 3.099, 7.812], [5.458, 5.964, 11.394], [5.626, 4.54, 5.581], [3.855, 8.33, 7.895], [4.02, 8.399, 6.265], [4.667, 7.1, 5.529], [5.421, 1.825, 5.842], [1.115, 1.322, 8.021], [5.554, 9.866, 10.418], [2.792, 3.655, 7.856], [5.012, 0.698, 8.192], [2.661, 8.774, 8.917], [3.067, 4.83, 5.461], [4.294, 3.84, 12.433], [8.626, 5.834, 9.157], [1.21, 0.615, 14.694], [7.054, 2.706, 19.389], [2.28, 1.96, 24.538], [1.587, 8.455, 19.375], [2.55, 1.392, 19.209], [2.727, 2.219, 17.328], [7.53, 8.358, 24.111], [2.278, 5.772, 23.015], [0.529, 8.359, 24.113], [0.53, 3.107, 24.113], [7.53, 6.885, 22.723], [9.268, 0.428, 20.84], [0.529, 9.609, 22.528], [0.541, 0.683, 18.933], [0.53, 1.636, 22.723], [5.78, 7.213, 24.537], [0.53, 4.359, 22.53], [2.031, 4.108, 17.316], [9.277, 9.652, 24.484], [1.14, 5.598, 18.602], [2.319, 5.573, 20.935], [7.726, 0.204, 18.652], [9.278, 1.96, 24.536], [9.377, 3.216, 20.466], [4.03, 8.358, 24.114], [7.528, 1.635, 22.722], [7.705, 0.59, 16.415], [5.778, 5.771, 23.015], [3.66, 4.757, 15.849], [3.698, 4.692, 18.493], [4.384, 2.364, 19.814], [5.704, 5.173, 20.79], [2.279, 7.211, 24.539], [9.254, 5.774, 20.724], [5.778, 0.522, 23.012], [9.279, 7.211, 24.538], [5.956, 0.039, 20.762], [1.392, 8.899, 16.263], [4.027, 4.357, 22.532], [0.504, 9.751, 20.417], [7.529, 9.608, 22.527], [1.11, 7.464, 17.739], [4.027, 9.608, 22.53], [6.467, 9.17, 15.996], [2.277, 9.653, 24.487], [2.278, 0.522, 23.013], [0.529, 6.886, 22.724], [9.279, 0.523, 23.012], [5.779, 1.962, 24.538], [5.778, 4.403, 24.489], [7.824, 5.377, 18.687], [1.507, 6.169, 16.068], [7.529, 3.107, 24.113], [4.029, 1.635, 22.724], [5.855, 1.318, 17.007], [4.029, 6.884, 22.727], [7.527, 4.358, 22.53], [2.276, 4.402, 24.49], [7.583, 4.318, 20.395], [9.279, 5.772, 23.014], [7.74, 9.586, 20.391], [2.041, 3.075, 20.307], [3.999, 0.035, 18.64], [5.738, 1.117, 19.05], [3.826, 4.246, 20.415], [9.278, 4.401, 24.486], [2.234, 0.24, 20.903], [9.362, 1.902, 18.927], [5.78, 9.653, 24.486], [0.564, 4.464, 20.221], [2.042, 2.333, 14.339], [4.029, 3.107, 24.114], [6.24, 2.192, 12.56], [3.382, 7.427, 17.417], [5.848, 10.197, 13.096], [0.233, 9.78, 15.328], [8.567, 2.273, 17.077], [1.128, 3.567, 15.525], [6.125, 7.592, 15.52], [8.635, 6.934, 19.301], [5.838, 4.062, 17.068], [9.383, 4.908, 15.94], [4.461, 7.406, 14.934], [0.265, 3.342, 18.339], [6.979, 6.165, 15.636], [9.446, 8.384, 20.221], [9.593, 7.209, 17.812], [9.426, 10.12, 16.363], [3.851, 10.202, 15.908], [4.142, 8.158, 20.027], [10.022, 8.854, 13.992], [3.278, 6.447, 15.964]]}, "structure_after_r2SCAN": {"cell_angstrom": [10.5, 10.5, 30.0], "elements": "O O O O O Si O Si O O O O Si O Si O Si O Si O O O O Si O Si Si Si O Si O O O Si O Si Si O Si Si O O Si O O Si O Si O O O O O O O Si Si O O O O Si O O O O O O Si O O Si O O O O Hf O Hf Hf Hf Hf O O O O O O O Hf O O O O O O Hf O Hf Hf O O O O O O Hf O O O O Hf O Hf O O O Hf O Hf O O O O Hf O O O O O Hf Hf Hf O O Hf Hf O O Hf O Hf Hf Hf O O O Ge O O Ge Ge Ra Ra O O O O O O Ra Ra O Ge", "tags": "11101000101010011001111111101001000111111101001000110011101000000100001011211122222121222121112122121111212211212121222222112212221211111211211211111111111111111111", "positions_angstrom": [[4.49, 1.549, 10.829], [2.542, 7.677, 10.094], [8.035, 5.61, 12.302], [7.817, 4.798, 8.227], [10.231, 4.079, 12.43], [1.522, 1.25, 6.476], [5.402, 3.393, 7.97], [4.64, 0.647, 6.607], [7.552, 7.528, 19.278], [2.52, 8.545, 5.656], [3.906, 4.532, 9.994], [1.077, 5.396, 6.957], [4.565, 0.346, 9.723], [9.558, 6.74, 8.188], [8.636, 4.002, 7.071], [9.533, 0.902, 9.526], [2.916, 7.605, 11.671], [3.071, 0.876, 6.362], [10.462, 2.067, 8.83], [4.248, 8.405, 12.063], [1.784, 8.341, 12.533], [7.581, 6.758, 9.954], [4.14, 1.552, 13.629], [9.571, 5.403, 11.798], [10.159, 1.433, 12.022], [0.172, 8.345, 12.417], [5.672, 9.09, 11.818], [1.106, 8.886, 6.373], [6.847, 7.999, 12.09], [4.436, 5.568, 5.975], [0.708, 10.421, 5.913], [0.594, 2.9, 10.084], [4.964, 9.688, 5.974], [10.241, 6.297, 6.769], [1.336, 2.779, 5.871], [7.177, 0.746, 12.89], [4.226, 5.03, 11.482], [7.992, 0.846, 14.241], [4.84, 2.192, 12.315], [9.487, 0.318, 11.053], [3.078, 6.028, 12.034], [9.563, 5.092, 10.216], [2.011, 4.146, 6.503], [10.194, 9.358, 11.227], [1.316, 8.785, 8.0], [4.153, 4.334, 8.455], [1.89, 2.67, 12.426], [5.995, 3.208, 6.446], [0.04, 7.7, 5.991], [4.352, 5.691, 7.596], [10.307, 6.798, 12.087], [7.975, 0.199, 11.585], [7.597, 3.036, 6.34], [9.241, 5.176, 6.101], [3.072, 10.185, 9.608], [0.484, 2.792, 11.698], [7.01, 6.533, 11.447], [9.753, 3.099, 7.812], [5.588, 5.854, 11.38], [5.626, 4.54, 5.581], [3.855, 8.33, 7.895], [4.02, 8.399, 6.265], [4.667, 7.1, 5.529], [5.421, 1.825, 5.842], [1.115, 1.322, 8.021], [5.611, 9.741, 10.331], [2.792, 3.655, 7.856], [5.012, 0.698, 8.192], [2.661, 8.774, 8.917], [3.067, 4.83, 5.461], [4.432, 3.753, 12.395], [8.626, 5.834, 9.157], [1.425, 0.366, 14.508], [7.449, 2.395, 19.114], [2.749, 1.585, 24.228], [2.05, 8.103, 19.096], [2.977, 1.073, 18.888], [3.105, 1.905, 16.955], [7.998, 7.983, 23.801], [2.747, 5.396, 22.706], [0.998, 7.984, 23.803], [0.999, 2.732, 23.803], [7.999, 6.51, 22.413], [9.728, 0.085, 20.529], [0.998, 9.234, 22.218], [0.994, 0.337, 18.613], [0.999, 1.261, 22.413], [6.249, 6.838, 24.227], [0.999, 3.984, 22.22], [2.503, 3.84, 17.044], [9.746, 9.277, 24.174], [1.538, 5.264, 18.276], [2.769, 5.236, 20.621], [8.107, -0.11, 18.371], [9.747, 1.585, 24.227], [9.811, 2.874, 20.162], [4.499, 7.983, 23.804], [7.997, 1.26, 22.413], [8.051, 0.309, 16.183], [6.248, 5.396, 22.705], [4.082, 4.455, 15.543], [4.163, 4.422, 18.19], [4.803, 2.067, 19.486], [6.164, 4.869, 20.502], [2.748, 6.836, 24.229], [9.725, 5.441, 20.433], [6.247, 0.147, 22.702], [9.748, 6.836, 24.228], [6.4, -0.309, 20.487], [1.718, 8.602, 15.968], [4.496, 3.982, 22.222], [0.974, 9.409, 20.106], [7.998, 9.234, 22.217], [1.575, 7.162, 17.442], [4.496, 9.233, 22.22], [6.88, 8.912, 15.658], [2.746, 9.278, 24.177], [2.747, 0.148, 22.704], [0.998, 6.511, 22.414], [9.748, 0.148, 22.702], [6.248, 1.587, 24.228], [6.247, 4.028, 24.179], [8.306, 5.062, 18.394], [1.99, 5.921, 15.776], [7.998, 2.732, 23.803], [4.498, 1.26, 22.414], [6.235, 0.995, 16.755], [4.498, 6.509, 22.417], [7.996, 3.983, 22.22], [2.745, 4.027, 24.18], [8.024, 3.986, 20.083], [9.748, 5.397, 22.704], [8.188, 9.265, 20.087], [2.497, 2.776, 19.952], [4.412, -0.279, 18.367], [6.138, 0.783, 18.793], [4.289, 3.943, 20.095], [9.748, 4.026, 24.176], [2.672, -0.062, 20.593], [9.814, 1.572, 18.614], [6.248, 9.278, 24.176], [1.0, 4.127, 19.92], [2.286, 2.07, 14.248], [4.498, 2.732, 23.804], [6.458, 2.15, 12.5], [3.863, 7.183, 17.093], [5.927, 10.17, 12.991], [0.501, 9.539, 15.191], [8.934, 1.998, 16.807], [1.444, 3.383, 15.33], [6.546, 7.326, 15.213], [9.101, 6.626, 19.038], [6.285, 3.703, 16.738], [9.756, 4.624, 15.954], [4.891, 7.12, 14.606], [0.695, 3.004, 18.067], [7.405, 5.914, 15.367], [9.894, 8.054, 19.973], [10.066, 6.943, 17.566], [9.8, 9.872, 16.342], [4.206, 9.902, 15.69], [4.634, 7.79, 19.757], [10.103, 8.769, 13.855], [3.749, 6.158, 15.671]]}, "run_times": ["melt and quench of 2 cells with the learned potential PET-MAD, 64 runs (164 atoms): 2,034 to 4,594 s each on 4 vCPUs (AMD EPYC, Intel Xeon).", "r²SCAN relaxation, 128 runs (164 atoms): 271 to 3,019 s each on 16 vCPUs (AMD EPYC, Intel Xeon).", "HSE06 single point, 4 runs (164 atoms): 438 to 837 s each on 16 vCPUs (AMD EPYC, Intel Xeon)."]}